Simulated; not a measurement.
{"formula": "CuRhF6", "space_group": "R-3", "property": "electronic permittivity and Born charges", "method": {"name": "HSE06 perturbation theory, with the ions held, on the structure from r²SCAN, in its magnetic order", "program": "dft", "known_error": "In our tests of HSE06 on 15 magnetic insulators, beside four in which it gave no value or didn't finish, the electronic permittivity was typically 6% from the measured one, and no crystal's mean error was much over 10%, except in two compounds of Eu, whose values were 20 and 51% too high, but no tested crystal had a moment on a 4d or 5d metal."}, "notes": ["The indices and the reflectance, at normal incidence, hold well below the gap and above the vibrations, and the polarisability is by Clausius and Mossotti's relation. A single permittivity is a mean over directions, and the single index and the reflectance follow from the mean electronic permittivity. The principal indices are listed lowest first, and the birefringence is their spread.", "Tensors have x along a and y in the plane of a and b, and a Born tensor is that of the atom at its site's listed position, with a row for each direction of the field.", "The structure's stability wasn't tested in HSE06.", "The remaining notes are on the crystal's structure and ground state.", "r²SCAN can choose the wrong magnetic order, or give one to a crystal that really has none."], "caution": "Some of these results are doubtful; see the notes after them.", "values": {"electronic_permittivity": 9.22, "refractive_index": 3.04, "principal_refractive_indices": [2.913, 2.913, 3.268], "birefringence": 0.354, "reflectance_below_the_gap": 0.254, "electronic_polarisability_Å3_per_formula_unit": 16.0, "electronic_permittivity_tensor": [[8.49, 0, 0], [0, 8.49, 0], [0, 0, 10.7]], "born_charges_e": [{"site": "Cu", "mean": 3.96, "tensor": [[3.69, -0.29, 0], [0.29, 3.69, 0], [0, 0, 4.5]]}, {"site": "Rh", "mean": 1.6, "tensor": [[1.52, 1.63, 0], [-1.63, 1.52, 0], [0, 0, 1.75]]}, {"site": "F", "mean": -0.93, "tensor": [[-0.95, -0.85, 0.83], [-0.4, -0.79, 0.41], [0.63, 0.79, -1.04]]}]}, "structure": {"cell": {"a": 4.855, "c": 13.453}, "sites": [["Cu", "3a", 0, 0, 0], ["Rh", "3b", 0, 0, 0.5], ["F", "18f", -0.001, 0.3478, 0.25]], "relaxed_in": "r²SCAN", "starting_structure": "a calculated one from the Open Quantum Materials Database"}, "ground_state": {"method": "r²SCAN", "program": "dft", "energy_above_hull_meV_per_atom": 0, "magnetic_order": "ferromagnetic"}, "notes_on_the_results": {"notes": ["Where the gap without exact exchange is narrow or closed, as it is here, HSE06's electronic permittivity can be far off.", "The remaining notes are on the crystal's structure and ground state.", "Without a U, the gap in r²SCAN of a compound with moments on an open d shell can be several times too narrow.", "The ground state leaves out spin–orbit coupling, which is strong on Rh, and can change or remove the moments, and with them the order and any gap."]}, "run_times": {"this_property": ["HSE06 single point (8 atoms, 98 k-points, spin-polarised): 31 s on 16 vCPUs (Intel Xeon).", "HSE06 DFPT permittivity and Born charges with their ground state (8 atoms, 98 k-points, further k-points of its own for the field's response, spin-polarised): 10 min on 16 vCPUs (Intel Xeon).", "Together these used 2.8 vCPU-hours."]}}